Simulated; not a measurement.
{"formula": "Tl3NbS4", "space_group": "I-43m", "property": "dielectric response", "method": {"name": "r²SCAN perturbation theory for the field, and r²SCAN+rVV10 finite displacements for the vibrations, at 0 K", "program": "dft", "known_error": "In our tests against measurements, in r²SCAN, electronic permittivities over 5, in transition metals' compounds, were typically 16% too high (12 crystals), and static ones under 20 in those compounds were 13% off (10, mostly measured at room temperature)."}, "notes": ["The indices and the reflectance, at normal incidence, hold well below the gap and above the vibrations, and the polarisability is by Clausius and Mossotti's relation.", "Tensors have x along a and y in the plane of a and b, and a Born tensor is that of the atom at its site's listed position, with a row for each direction of the field.", "The listed frequencies are harmonic, at Γ and transverse, with each degenerate set given once. Stability away from Γ wasn't calculated.", "The static permittivity is for a cell that keeps its shape, so it leaves out any part from a piezoelectric strain.", "The values leave out spin–orbit coupling.", "The remaining notes are on the crystal's structure and ground state.", "The gap in r²SCAN+rVV10 is typically 20 to 30% too narrow, by our tests.", "With spin–orbit coupling a gap in r²SCAN+rVV10 is usually too narrow, so it needn't be nearer the real one than the gap without."], "structure": {"cell": {"a": 7.638}, "sites": [["Tl", "6b", 0, 0.5, 0.5], ["Nb", "2a", 0, 0, 0], ["S", "8c", 0.1726, 0.1726, 0.1726]], "relaxed_in": "r²SCAN+rVV10", "starting_structure": "a calculated one from the Materials Project"}, "values": {"static_permittivity": 17.7, "electronic_permittivity": 6.71, "ionic_permittivity": 11.0, "refractive_index": 2.59, "principal_refractive_indices": [2.59, 2.59, 2.59], "birefringence": 0.0, "reflectance_below_the_gap": 0.196, "electronic_polarisability_Å3_per_formula_unit": 34.9, "static_permittivity_tensor": [[17.7, 0, 0], [0, 17.7, 0], [0, 0, 17.7]], "electronic_permittivity_tensor": [[6.71, 0, 0], [0, 6.71, 0], [0, 0, 6.71]], "born_charges_e": [{"site": "Tl", "mean": 2.13, "tensor": [[3.71, 0, 0], [0, 1.34, 0], [0, 0, 1.34]]}, {"site": "Nb", "mean": 2.18}, {"site": "S", "mean": -2.14, "tensor": [[-2.14, -0.54, -0.54], [-0.54, -2.14, -0.54], [-0.54, -0.54, -2.14]]}], "infrared_active_frequencies_cm-1": [29, 77, 163, 420], "permittivity_that_each_adds": [0.07, 9.85, 0.48, 0.58], "other_optical_frequencies_cm-1": [35, 125, 156, 412], "highest_polar_longitudinal_frequency_cm-1": 438}, "ground_state": {"method": "r²SCAN+rVV10", "program": "dft", "energy_above_hull_meV_per_atom": 0, "magnetic_order": "none"}, "notes_on_the_results": {"notes": ["Of the 11.0 that the ions add to the mean permittivity, 9.85 comes from the vibration at 77 cm⁻¹ (kinetic energy 36% Tl, 35% S and 30% Nb). The polar vibrations' mean frequency, weighted by what each adds and taken over inverse squares, is 80 cm⁻¹. That leaves out those under 77 cm⁻¹, which together add only 0.07.", "The lowest optical vibration's kinetic energy is 90% Tl, and the highest one's 63% S and 37% Nb."]}, "run_times": {"this_property": ["r²SCAN+rVV10 finite-difference Γ-point phonons with their ground state (8 atoms, 4×4×4 k-mesh): 14 s on 16 vCPUs (AMD EPYC).", "r²SCAN DFPT permittivity and Born charges with their ground state (8 atoms, 4×4×4 k-mesh, further k-points of its own for the field's response): 48 s on 4 vCPUs (Intel Xeon Platinum 8375C).", "Together these used 6.9 vCPU-minutes."]}}